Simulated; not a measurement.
{"formula": "Pb2(BO3)F", "space_group": "P6_3/m", "property": "phonon spectrum", "method": {"name": "harmonic phonons by finite displacements in r²SCAN", "program": "The DFT code for the forces and phonopy 4.13 for the interpolation, with our own scripts for the force constants and sums", "known_error": "In our tests of r²SCAN on insulators without moments, the highest optical frequency at Γ, without any longitudinal shift, was typically 1.3% from the measured one (91 crystals) and the entropy at 298 K 1.2% (62), with nine in ten within about 6 and 4%, but one soft polar mode was 30% too low."}, "notes": ["The force constants are from frozen waves at 4 distinct wavevectors, on a superlattice that is at least 14 Å across.", "The LO–TO splitting is from Born charges and ε∞ found by perturbation theory with r²SCAN.", "The sums over the modes are given whether or not the crystal survives to each temperature, and leave out anharmonicity and thermal expansion.", "An instability between the calculated wavevectors could be missed, as could a weak one to a uniform strain.", "The Debye temperature is that of a Debye spectrum with the same mean frequency, and can lie far from the usual one, which rests on the sound waves.", "The dispersion's lines are in the reciprocal axes of the conventional cell, and run from Γ up to the wave that doubles the primitive cell. A point with * is interpolated, which is least sure for the lowest branches, and can make a real mode imaginary. At ζ = 0 the longitudinal modes have their shift for that direction. Only the lowest and the highest modes are listed, and … stands for the rest.", "The vibrations are calculated without spin–orbit coupling, which can shift them with such heavy atoms.", "The remaining notes are on the crystal's structure and ground state.", "The gap in r²SCAN is typically 20 to 30% too narrow, by our tests.", "With spin–orbit coupling a gap in r²SCAN is usually too narrow, so it needn't be nearer the real one than the gap without."], "caution": "The crystal's structure or ground state is in some doubt; see the notes after the results.", "values": {"has_imaginary_modes": false, "highest_frequency_cm-1": 1344, "optical_frequencies_at_gamma_cm-1": [24, 24, 38, 42, 42, 43, 43, 56, 56, 57, 62, 62, 63, 66, 75, 75, 75, 82, 82, 82, 82, 84, 86, 86, 86, 91, 92, 93, 93, 93, 95, 95, 95, 104, 106, 115, 115, 127, 130, 135, 135, 140, 142, 142, 143, 143, 146, 146, 146, 146, 155, 158, 170, 170, 172, 172, 179, 185, 186, 192, 193, 196, 196, 198, 198, 223, 223, 224, 224, 281, 285, 306, 306, 307, 310, 310, 324, 346, 350, 350, 351, 351, 382, 388, 388, 389, 389, 528, 528, 528, 528, 555, 555, 629, 636, 636, 638, 638, 640, 732, 732, 732, 732, 737, 737, 918, 918, 922, 922, 922, 922, 1196, 1196, 1216, 1216, 1219, 1219, 1224, 1224, 1224, 1224, 1276, 1344], "frequencies_at_zone_boundary_cm-1": {"A": [16, 16, 16, 16, 26, 26, 43, 43, 43, 43, 59, 59, 59, 59, 63, 63, 73, 73, 78, 78, 78, 78, 85, 85, 85, 85, 86, 86, 91, 91, 94, 94, 94, 94, 94, 94, 106, 106, 125, 125, 125, 125, 135, 135, 142, 142, 142, 142, 146, 146, 146, 146, 156, 156, 171, 171, 171, 171, 176, 176, 186, 186, 193, 193, 198, 198, 198, 198, 223, 223, 223, 223, 283, 283, 308, 308, 308, 308, 326, 326, 350, 350, 350, 350, 382, 382, 389, 389, 389, 389, 528, 528, 528, 528, 555, 555, 637, 637, 637, 637, 640, 640, 732, 732, 732, 732, 737, 737, 918, 918, 922, 922, 922, 922, 1196, 1196, 1217, 1217, 1217, 1217, 1224, 1224, 1224, 1224, 1344, 1344], "M": [35, 35, 37, 40, 41, 42, 45, 46, 48, 48, 48, 54, 54, 54, 56, 57, 57, 62, 63, 66, 74, 76, 80, 80, 80, 86, 87, 90, 91, 92, 95, 96, 100, 102, 105, 112, 113, 117, 119, 120, 120, 124, 124, 127, 137, 139, 140, 141, 143, 148, 148, 152, 153, 156, 165, 165, 169, 170, 176, 179, 190, 192, 193, 195, 204, 208, 213, 216, 232, 236, 247, 268, 296, 296, 301, 302, 306, 310, 316, 324, 330, 340, 341, 353, 353, 382, 386, 388, 393, 416, 530, 531, 538, 539, 541, 541, 632, 633, 634, 637, 639, 645, 729, 729, 737, 738, 740, 741, 918, 918, 921, 921, 922, 923, 1196, 1197, 1213, 1215, 1228, 1228, 1234, 1236, 1240, 1256, 1263, 1273], "L": [36, 36, 38, 38, 42, 42, 46, 46, 47, 47, 52, 52, 55, 55, 56, 56, 59, 59, 63, 63, 75, 75, 79, 79, 80, 80, 91, 91, 93, 93, 95, 95, 99, 99, 111, 111, 113, 113, 119, 119, 125, 125, 131, 131, 136, 136, 140, 140, 143, 143, 150, 150, 154, 154, 164, 164, 170, 170, 178, 178, 191, 191, 193, 193, 207, 207, 214, 214, 233, 233, 258, 258, 295, 295, 304, 304, 308, 308, 320, 320, 340, 340, 342, 342, 359, 359, 390, 390, 409, 409, 531, 531, 539, 539, 541, 541, 634, 634, 636, 636, 640, 640, 729, 729, 737, 737, 740, 740, 918, 918, 921, 921, 923, 923, 1196, 1196, 1214, 1214, 1228, 1228, 1237, 1237, 1243, 1243, 1270, 1270]}, "dispersion_cm-1": {"(ζ, 0, 0)": {"ζ = 0": [0, 0, 0, 24, 24, 38, 42, 42, 43, 43, 56, 56, 57, 62, 62, 63, 66, 75, 75, 75, 82, 82, 82, 82, 84, "…", 1224, 1224, 1225, 1225, 1264, 1276, 1344], "ζ = 1/4*": [20, 21, 32, 33, 35, 38, 42, 43, 43, 50, 54, 55, 57, 58, 59, "…", 1229, 1231, 1264, 1267, 1310], "ζ = 1/2": [35, 35, 37, 40, 41, 42, 45, 46, 48, 48, 48, 53, 54, 54, 56, "…", 1236, 1240, 1256, 1263, 1273]}, "(ζ, ζ, 0)": {"ζ = 0": [0, 0, 0, 24, 24, 38, 42, 42, 43, 43, 56, 56, 57, 62, 62, 63, 66, 75, 75, 75, 82, 82, 82, 82, 84, "…", 1224, 1224, 1225, 1225, 1264, 1276, 1344], "ζ = 1/3*": [31, 38, 38, 39, 39, 39, 43, 45, 45, 47, 52, 52, 53, 53, 53, 53, 53, 70, 70, 70, 73, 73, 73, 78, 78, "…", 1235, 1235, 1238, 1254, 1264, 1269], "ζ = 1/2": [35, 35, 37, 40, 41, 42, 45, 46, 48, 48, 48, 53, 54, 54, 56, "…", 1236, 1240, 1256, 1263, 1273]}, "(0, 0, ζ)": {"ζ = 0": [0, 0, 0, 24, 24, 38, 42, 42, 43, 43, 56, 56, 62, 62, 63, 66, 70, 75, 75, 75, 82, 82, 82, 82, 84, 86, 86, "…", 1219, 1219, 1224, 1224, 1225, 1225, 1343, 1344], "ζ = 1/4*": [8, 8, 14, 22, 22, 35, 42, 42, 43, 43, 56, 56, 61, 61, 63, 65, 72, 75, 76, 76, 81, 81, 83, 83, "…", 1218, 1218, 1224, 1224, 1224, 1224, 1344, 1344], "ζ = 1/2": [16, 16, 16, 16, 27, 27, 43, 43, 43, 43, 59, 59, 59, 59, 63, 63, 73, 73, 78, 78, 78, 78, 85, 85, 85, 85, 86, 86, 91, 91, 94, 94, 94, 94, 94, 94, 105, 105, 125, 125, 125, 125, 135, 135, "…", 922, 922, 922, 922, 1196, 1196, 1217, 1217, 1217, 1217, 1224, 1224, 1224, 1224, 1344, 1344]}}, "density_of_states": {"bin_width_cm-1": 100, "percent_of_modes": [27, 24, 8, 11, 1, 5, 5, 5, 0, 5, 0, 2, 8, 0]}, "mean_frequency_cm-1": 368, "mean_frequency_by_element_cm-1": {"Pb": 85, "B": 875, "O": 454, "F": 168}, "debye_temperature_of_the_mean_frequency_K": 706, "widest_gap_cm-1": 273, "branch_groups": [{"branches": 90, "range_cm-1": [0, 416], "kinetic_energy_percent": {"Pb": 40, "O": 36, "F": 20}}, {"branches": 6, "range_cm-1": [528, 555], "kinetic_energy_percent": {"O": 88, "B": 11}}, {"branches": 6, "range_cm-1": [629, 645], "kinetic_energy_percent": {"O": 94}}, {"branches": 6, "range_cm-1": [729, 742], "kinetic_energy_percent": {"B": 74, "O": 26}}, {"branches": 6, "range_cm-1": [917, 923], "kinetic_energy_percent": {"O": 100}}, {"branches": 2, "range_cm-1": [1196, 1200], "kinetic_energy_percent": {"B": 74, "O": 26}}, {"branches": 10, "range_cm-1": [1209, 1344], "kinetic_energy_percent": {"B": 75, "O": 25}}], "zero_point_energy_meV_per_atom": 68.4, "vibrational_free_energy_meV_per_atom": {"50 K": 68, "100 K": 64, "200 K": 47, "298 K": 22, "600 K": -90, "1000 K": -292}, "vibrational_entropy_J_per_K_mol_atoms": {"50 K": 4.5, "100 K": 11.0, "200 K": 20.7, "298 K": 27.8, "600 K": 42.3, "1000 K": 54.2}, "isochoric_heat_capacity_J_per_K_mol_atoms": {"50 K": 6.8, "100 K": 11.8, "200 K": 16.4, "298 K": 18.9, "600 K": 22.5, "1000 K": 23.9}, "isochoric_specific_heat_at_298_K_J_per_g_K": 0.268, "mean_on_site_force_constant_N_per_m": {"Pb": 131, "B": 587, "O": 288, "F": 39}, "rms_displacement_along_one_axis_at_298_K_Å": {"Pb": 0.11, "B": 0.104, "O": 0.126, "F": 0.169}, "rms_displacement_along_one_axis_at_0_K_Å": {"Pb": 0.036, "B": 0.056, "O": 0.064, "F": 0.081}, "rms_displacement_by_axis_at_298_K_Å": {"Pb": {"c": 0.104, "perpendicular to c": 0.113}, "B": {"c": 0.104, "perpendicular to c": 0.104}, "O": {"c": 0.119, "perpendicular to c": 0.129}, "F": {"c": 0.217, "perpendicular to c": 0.138}}}, "structure": {"cell": {"a": 7.292, "c": 14.668}, "sites": [["Pb", "12i", 0.0118, 0.3252, 0.1065], ["B", "6h", 0.0071, 0.6414, 0.25], ["O", "6h", 0.0014, 0.4489, 0.25], ["O", "12i", 0.0072, 0.7318, 0.1674], ["F", "2b", 0, 0, 0], ["F", "4f", "1/3", "2/3", 0.0705]], "relaxed_in": "r²SCAN", "starting_structure": "a measured one from the Crystallography Open Database"}, "ground_state": {"method": "r²SCAN", "program": "dft", "energy_above_hull_meV_per_atom": 0, "magnetic_order": "none"}, "notes_on_the_results": {"notes": ["The optical frequencies at Γ are without the shift of the longitudinal modes, which takes none above the highest.", "The zone's boundary is listed only where a wave doubles the cell. The softest mode there has 85% of its kinetic energy on Pb, and moves the atoms mostly perpendicular to c.", "The remaining notes are on the crystal's structure and ground state.", "The ground state's band edges weren't searched for again with spin–orbit coupling, so its gap with that may be too wide."]}, "run_times": {"this_property": ["r²SCAN single point (42 atoms, 24 k-points): 44 s on 4 vCPUs (AMD EPYC).", "r²SCAN single point, 103 runs: from 16 s (42 atoms, 24 k-points) to 75 s (84 atoms, 12 k-points) on 16 vCPUs, summing to 68 min.", "r²SCAN DFPT permittivity and Born charges with their ground state (42 atoms, 32 k-points, further k-points of its own for the field's response): 47 s on 16 vCPUs (AMD EPYC).", "phonopy, phonon spectrum and thermal properties from given force constants (42 atoms): 12 s on 4 vCPUs (AMD EPYC).", "phonopy, phonon density of states from given force constants (42 atoms): 5 s on 4 vCPUs (AMD EPYC).", "phonopy, phonon dispersion from given force constants (42 atoms): 3 s on 4 vCPUs (AMD EPYC).", "Together these used 18 vCPU-hours."]}}